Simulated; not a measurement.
{"title": "On ScF₃(100) at its sixfold site, one Sc atom takes 3 Me₂amd in exchange for the surface's halide", "sort": "ligand exchange", "process": "A model of a step in thermal atomic layer etching. Materials and reagents are varied systematically, so this pair needn't be a known or workable etch.", "surface": "ScF₃(100) at its sixfold site. The reacting atom is one of the top Sc atoms, chosen for its bonds to F. It starts with 6 F as neighbours, of which 1 F is terminal.", "notation": "Each energy is that of its equation's right side less the left, so it's negative where energy is released. What isn't in square brackets is a gas. Me₂amd is N,N'-dimethylacetamidinate.", "series": [{"series": "On fluorides and fluorinated surfaces, a metal atom takes 3 Me₂amd in exchange for the surface's halide", "what_changes": "the surface", "here": "ScF₃(100) at its sixfold site"}, {"series": "On ScF₃(100) at its sixfold site, one Sc atom takes 3 of an anionic ligand in exchange for the surface's halide", "what_changes": "the ligand", "here": "Me₂amd"}, {"series": "On ScF₃(100) at its sixfold site, one Sc atom takes one Me₂amd after another", "what_changes": "their number", "here": 3}, {"series": "On fluorides and fluorinated surfaces, a metal atom takes as many Me₂amd as its valence", "what_changes": "the surface", "here": "ScF₃(100) at its sixfold site"}], "method": {"slab": "The slab was cut from the crystal, at r²SCAN+rVV10's lattice, as a stoichiometric and nonpolar one whose ending the learned potential PET-MAD chose. Both its sides were relaxed in r²SCAN+rVV10 before its lowest atoms were held. For this record DFT relaxed all but the 35 held atoms of the slab's 120 (Sc₃₀F₉₀), in a periodic cell of 12.72 by 12.72 Å at 90° (1.62 nm²) that is 32.5 Å high.", "dft": "Plane-wave PAW DFT in our DFT code, with a cutoff of 570 eV (around which the plane waves fade out), the Γ point alone, Gaussian smearing of 0.02 eV and a dipole correction. Each gas is one molecule in a box, at the same cutoff. Structures were converged on r²SCAN+rVV10's own forces, to 0.03 eV/Å unless a doubt says otherwise, by our optimiser, in which a learned potential only chooses the next point. Each energy is then a single point with a search for lower electronic states, magnetic ones included. The values in HSE06-D3(BJ), rev-vdW-DF2, RPBE and ωB97M-V are such single points on r²SCAN+rVV10's structures, and not those methods' own minima or saddles. RPBE has no dispersion term, so can put a state that dispersion binds, as it does a large adsorbed molecule, far too high.", "search": "Each changed surface was searched with the potential PET-MAD-S 1.6, learned from r²SCAN without spin, with D3(BJ) added, in 432 to 672 relaxations from random starts, short hot dynamics, ligands placed anew and hops of anions. Only forms in which every ligand is whole and bonded to the reacting atom, and no other metal atom has moved by over 1.6 Å, were counted. Those counts include a deeper search, from new starts and with more moves of anions, for the surface with 2 Me₂amd on its Sc atom and 2 F fewer, the surface with 3 Me₂amd on its Sc atom and 3 F fewer and the surface without its Sc atom and 3 F. The vacancy was also searched without the limit on moves, which gained 0.1 eV at most. Molecules' shapes and spins were searched with the learned potential OrbMol-v2. DFT relaxed the lowest one or few of each, and its own lowest is given. A lower form may exist.", "crystal": "The bulk crystal is ScF₃ in the space group Pm-3m, relaxed in r²SCAN+rVV10, with a 5×5×5 mesh of k-points."}, "known_errors": ["This sort missed our check against the temperatures at which chlorosilanes and TiCl₄ begin to etch fluoride powders, which tests only an order. Over 17 cases, the energy of an atom's whole removal from one flat face in r²SCAN+rVV10 put 28 of 38 like pairs (74%) in the measured order, where the mark was 75% and chance gives 50%. Those cases rest on seven slabs, and no other ligand or sort of surface was tested.", "A search with twice the effort and another seed led DFT to a form of one of the changed surfaces over 0.1 eV lower in 11 of 46 repeated cases (by up to 1.33 eV). Those repeats were made without any deeper search. On halides, slabs with 1.5 to 2.1 times the atoms changed 12 cases' energies by 0.076 eV on average (2.1% of their mean size), and by at most 0.22. VASP, on the same structures and where it found the same total moments, changed 26 cases' energies by 0.035 eV on average (1.3% of their mean size), and by at most 0.18. A finer k-mesh changed 24 cases' energies by 0.007 eV on average (0.2% of their mean size), and by at most 0.08.", "With two or more ligands on the atom, one search alone can miss a far lower form. ", "Molecules and crystals passed our check of the changes between like cases, against measured or tabulated enthalpies, which include the vibrations that these energies lack. r²SCAN+rVV10's mean errors, with their shares of the enthalpies' mean size, were 0.17 eV (5%) for 19 sublimations of halides, 0.10 eV (9%) for 13 gaseous dimers and adducts, 0.31 eV (33%) for 9 gas reactions that each exchange two to four F for Cl (half of it from InF₃ alone) and 0.33 eV (35%) for 4 reactions that form gaseous acetylacetonates. In the first two groups its values mostly lie above the enthalpies. On r²SCAN+rVV10's structures the four shares were 4, 8, 50 and 52% in HSE06-D3(BJ); 11, 10, 39 and 46% in rev-vdW-DF2; 43, 42, 41 and 53% in RPBE; 4, 5, 35 and 24% in ωB97M-V.", "Energies are electronic ones, extrapolated to no smearing, with no zero-point, thermal or entropy terms and no spin–orbit coupling. They hold for this slab and coverage, and the slab's size wasn't varied for this case.", "These are differences between minima. No barrier was calculated, nor any decomposition of the ligands, and each gas is the one written molecule, though some would condense or form larger ones."], "doubts": ["Some of these results are doubtful; see the notes after them."], "values": [{"quantity": "energy to take up the last ligand from its acid", "definition": "[the surface with 2 Me₂amd on its Sc atom and 2 F fewer] + H(Me₂amd) → [the surface with 3 Me₂amd on its Sc atom and 3 F fewer] + HF", "eV": {"r²SCAN+rVV10": 1.49, "HSE06-D3(BJ)": 1.41, "rev-vdW-DF2": 1.36, "RPBE": 2.19, "ωB97M-V": 1.5}, "agreement": "The 4 methods with dispersion agree on the sign, and span 0.14 eV, or 9% of r²SCAN+rVV10's value. RPBE, without dispersion, has the same sign as r²SCAN+rVV10."}, {"quantity": "energy for the atom to leave with its ligands", "definition": "[the surface with 3 Me₂amd on its Sc atom and 3 F fewer] → [the surface without its Sc atom and 3 F] + Sc(Me₂amd)₃", "eV": {"r²SCAN+rVV10": 3.58, "HSE06-D3(BJ)": 3.84, "rev-vdW-DF2": 3.23, "RPBE": 0.76, "ωB97M-V": 3.55}, "agreement": "The 4 methods with dispersion agree on the sign, and span 0.61 eV, or 17% of r²SCAN+rVV10's value. RPBE, without dispersion, has the same sign as r²SCAN+rVV10."}, {"quantity": "energy for the atom to leave as its plain halide", "definition": "[the starting surface] → [the surface without its Sc atom and 3 F] + ScF₃", "eV": {"r²SCAN+rVV10": 4.58, "HSE06-D3(BJ)": 5.08, "rev-vdW-DF2": 4.35, "RPBE": 4.2, "ωB97M-V": 4.59}, "agreement": "The 4 methods with dispersion agree on the sign, and span 0.73 eV, or 16% of r²SCAN+rVV10's value. RPBE, without dispersion, has the same sign as r²SCAN+rVV10."}, {"quantity": "energy of the whole removal from this site", "definition": "[the starting surface] + 3 H(Me₂amd) → [the surface without its Sc atom and 3 F] + Sc(Me₂amd)₃ + 3 HF", "eV": {"r²SCAN+rVV10": 5.65, "HSE06-D3(BJ)": 5.95, "rev-vdW-DF2": 5.51, "RPBE": 6.02, "ωB97M-V": 5.56}, "agreement": "The 4 methods with dispersion agree on the sign, and span 0.44 eV, or 8% of r²SCAN+rVV10's value. RPBE, without dispersion, has the same sign as r²SCAN+rVV10."}, {"quantity": "energy of the whole removal from the bulk crystal", "definition": "[one Sc atom's share of the bulk crystal] + 3 H(Me₂amd) → Sc(Me₂amd)₃ + 3 HF", "eV": {"r²SCAN+rVV10": 4.84, "HSE06-D3(BJ)": 4.57, "rev-vdW-DF2": 4.44, "RPBE": 4.31, "ωB97M-V": 4.76}, "agreement": "The 4 methods with dispersion agree on the sign, and span 0.40 eV, or 8% of r²SCAN+rVV10's value. RPBE, without dispersion, has the same sign as r²SCAN+rVV10."}], "notes": ["In the search for the surface with 2 Me₂amd on its Sc atom and 2 F fewer, the learned potential met a form 0.93 eV below its own lowest, in which a ligand was no longer bonded to the reacting atom, and which DFT didn't calculate. That form was passed over, so the state may be metastable.", "In the search for the surface with 3 Me₂amd on its Sc atom and 3 F fewer, the learned potential met a form 1.42 eV below its own lowest, in which a ligand was no longer bonded to the reacting atom, and which DFT didn't calculate. That form was passed over, so the state may be metastable.", "With 3 Me₂amd, the Sc atom has moved 3.0 Å from its site, and is already partly removed."], "states": {"about": "All of these are r²SCAN+rVV10's, unless a key names another method. An atom's number is its place in the cell, and a bonded neighbour is any atom within about 1.3 times the sum of the covalent radii. A slab's gap and edges are those of the whole thin slab at its k-points, surface states and underside included, so they aren't the material's own. Where a molecule has no bound empty level, its LUMO is a state of its box. The dipole is the whole cell's, and is positive where its positive end is on top. Numbers differ from state to state. Positions are those of the reacting atom, its ligands and their bonded neighbours, or of the atoms around a vacancy, with the vacuum along +z.", "each": [{"state": "the starting surface", "formula": "Sc₃₀F₉₀", "bonded_neighbours_Å": {"Sc30": "F115 1.83, F93 2.07, F106 2.07, F110 2.07, F92 2.07, F90 2.15"}, "bonds_that_tie_it_to_the_surface_Å": {"Sc30": [2.07, 2.07, 2.07, 2.07, 2.15]}, "bader_charges_e": {"Sc30": 2.25}, "gap_eV": {"r²SCAN+rVV10": 5.96, "HSE06-D3(BJ)": 7.66}, "band_edges_from_the_vacuum_eV": {"r²SCAN+rVV10": {"highest_filled": -10.08, "lowest_empty": -4.12}, "HSE06-D3(BJ)": {"highest_filled": -11.18, "lowest_empty": -3.52}}, "dipole_e_Å": 0.01, "positions_Å": "Sc30 0.02 -0.01 16.37; F90 0.09 -0.13 14.22; F92 -1.93 0.63 16.08; F93 -0.62 -1.97 16.28; F106 1.97 -0.67 16.30; F110 0.68 1.93 16.11; F115 -0.08 0.12 18.19"}, {"state": "the surface with 2 Me₂amd on its Sc atom and 2 F fewer", "formula": "Sc₃₀C₈H₁₈N₄F₈₈", "other_starts_relaxed_by_dft_lie_higher_by_eV": [0.11, 0.28, 0.38], "bonded_neighbours_Å": {"Sc30": "F91 2.01, F92 2.02, F105 2.08, F109 2.12, N138 2.18, N119 2.21"}, "bonds_that_tie_it_to_the_surface_Å": {"Sc30": [2.01, 2.02, 2.08, 2.12]}, "ligands'_bonds_to_metal_atoms_Å": ["Me₂amd: N119–Sc30 2.21, N123–Sc23 2.16", "Me₂amd: N134–Sc21 2.18, N138–Sc30 2.18"], "rise_from_its_starting_place_Å": -0.21, "bader_charges_e": {"Sc30": 2.2, "N119": -1.3, "N123": -1.32, "N134": -1.3, "N138": -1.28, "sum over the ligands": -1.19}, "gap_eV": {"r²SCAN+rVV10": 3.03, "HSE06-D3(BJ)": 4.19}, "dipole_e_Å": 1.69}, {"state": "the surface with 3 Me₂amd on its Sc atom and 3 F fewer", "formula": "Sc₃₀C₁₂H₂₇N₆F₈₇", "other_starts_relaxed_by_dft_lie_higher_by_eV": [0.03, 0.11, 0.17, 0.31], "bonded_neighbours_Å": {"Sc30": "F91 2.04, F92 2.20, F97 2.33, N152 2.17, N118 2.23, N133 2.26, N122 2.29, C120 2.67"}, "bonds_that_tie_it_to_the_surface_Å": {"Sc30": [2.04, 2.2, 2.33]}, "ligands'_bonds_to_metal_atoms_Å": ["Me₂amd: N118–Sc30 2.23, C120–Sc30 2.67, N122–Sc23 2.26, N122–Sc30 2.29", "Me₂amd: N133–Sc21 2.29, N133–Sc30 2.26, C135–Sc21 2.61, N137–Sc21 2.19", "Me₂amd: N148–Sc24 2.19, N152–Sc30 2.17"], "rise_from_its_starting_place_Å": 1.15, "bader_charges_e": {"Sc30": 2.1, "N118": -1.33, "N122": -1.32, "N133": -1.32, "N137": -1.33, "N148": -1.29, "N152": -1.3, "sum over the ligands": -1.69}, "gap_eV": {"r²SCAN+rVV10": 3.39, "HSE06-D3(BJ)": 4.49}, "band_edges_from_the_vacuum_eV": {"r²SCAN+rVV10": {"highest_filled": -5.25, "lowest_empty": -1.86}, "HSE06-D3(BJ)": {"highest_filled": -5.79, "lowest_empty": -1.29}}, "dipole_e_Å": 2.29, "positions_Å": "Sc21 -1.27 -3.90 16.09; Sc23 -3.91 1.28 15.98; Sc24 -5.29 -2.69 16.18; Sc30 -2.54 -1.03 17.52; F91 -2.24 0.16 15.88; F92 -3.07 -2.85 16.40; F97 -4.51 -0.79 16.30; N118 -1.53 0.61 18.64; C119 -0.30 1.00 19.31; C120 -2.64 1.23 18.94; C121 -2.77 2.28 19.99; N122 -3.71 0.81 18.19; C123 -5.03 0.80 18.85; H124 -0.21 2.08 19.39; H125 -0.24 0.56 20.31; H126 0.55 0.66 18.73; H127 -3.80 2.42 20.30; H128 -2.15 2.05 20.86; H129 -2.42 3.23 19.56; H130 -5.49 1.78 18.91; H131 -5.70 0.16 18.28; H132 -4.95 0.37 19.86; N133 -0.55 -2.07 17.26; C134 0.50 -1.16 16.76; C135 -0.23 -2.94 18.28; C136 0.82 -2.63 19.30; N137 -0.92 -4.04 18.24; C138 -0.76 -5.10 19.22; H139 0.95 -1.57 15.85; H140 0.09 -0.19 16.49; H141 1.30 -1.02 17.50; H142 1.79 -2.96 18.93; H143 0.62 -3.19 20.21; H144 0.85 -1.57 19.52; H145 -1.42 -5.92 18.96; H146 0.27 -5.46 19.25; H147 -1.03 -4.75 20.23; N148 -5.15 -3.21 18.30; C149 -6.34 -4.00 18.57; C150 -4.33 -3.00 19.32; C151 -4.56 -3.72 20.62; N152 -3.31 -2.14 19.21; C153 -2.48 -1.93 20.39; H154 -6.12 -5.08 18.67; H155 -6.88 -3.68 19.47; H156 -7.05 -3.90 17.75; H157 -5.21 -3.13 21.27; H158 -3.63 -3.89 21.16; H159 -5.04 -4.68 20.47; H160 -1.71 -1.19 20.17; H161 -3.05 -1.55 21.24; H162 -1.96 -2.84 20.72"}, {"state": "H(Me₂amd)", "formula": "C₄H₁₀N₂", "other_starts_relaxed_by_dft_lie_higher_by_eV": [0.05], "bonded_neighbours_Å": {"H1": "N2 1.00"}, "bader_charges_e": {"H1": 0.39, "N6": -1.24}}, {"state": "HF", "formula": "HF", "bonded_neighbours_Å": {"H1": "F2 0.92"}, "bader_charges_e": {"H1": 0.72, "F2": -0.72}}, {"state": "the surface without its Sc atom and 3 F", "formula": "Sc₂₉F₈₇", "other_starts_relaxed_by_dft_lie_higher_by_eV": [0.13, 0.51, 0.78], "bonded_neighbours_Å": {"F88": "Sc20 1.85", "F90": "Sc23 2.02, Sc24 2.17", "F111": "Sc27 1.95, Sc17 2.05", "Sc27": "F111 1.95, F102 2.03, F103 2.04, F97 2.08, F108 2.09, F96 2.12", "Sc21": "F63 1.96, F104 2.03, F92 2.07, F105 2.10, F107 2.10, F91 2.10", "Sc28": "F110 1.83, F106 2.11, F83 2.11, F103 2.11, F99 2.13, F104 2.16", "Sc24": "F72 1.96, F108 2.04, F98 2.06, F91 2.09, F97 2.09, F90 2.17", "Sc17": "F51 1.96, F81 2.00, F82 2.02, F80 2.03, F73 2.05, F111 2.05"}, "gap_eV": {"r²SCAN+rVV10": 5.52, "HSE06-D3(BJ)": 7.12}, "dipole_e_Å": 1.14, "positions_Å": "Sc17 3.83 -1.26 11.92; Sc21 11.31 -4.97 15.66; Sc24 7.96 -2.74 15.91; Sc27 4.99 -1.30 15.62; Sc28 2.59 -4.58 16.35; F88 0.06 -0.02 14.17; F90 8.70 -0.74 16.27; F111 3.99 -1.08 13.96"}, {"state": "Sc(Me₂amd)₃", "formula": "ScC₁₂H₂₇N₆", "bonded_neighbours_Å": {"Sc1": "N21 2.19, N32 2.19, N2 2.19, N36 2.19, N6 2.19, N17 2.19, C34 2.61, C19 2.61, C4 2.61"}, "bader_charges_e": {"Sc1": 2.08, "N2": -1.32, "N6": -1.33, "N17": -1.33, "N21": -1.32, "N32": -1.32, "N36": -1.32}, "homo_lumo_gap_eV": {"r²SCAN+rVV10": 3.82, "HSE06-D3(BJ)": 4.4}, "positions_Å": "Sc1 10.17 10.07 10.27; N2 9.19 10.22 8.31; C3 9.22 10.81 7.00; C4 8.22 9.39 8.67; C5 7.11 9.02 7.73; N6 8.33 8.93 9.92; C7 7.38 8.01 10.48; H8 10.09 11.46 6.92; H9 9.29 10.06 6.20; H10 8.33 11.42 6.79; H11 6.59 9.92 7.39; H12 6.38 8.35 8.19; H13 7.52 8.53 6.85; H14 7.31 7.07 9.92; H15 7.69 7.75 11.49; H16 6.36 8.42 10.55; N17 9.36 11.79 11.37; C18 8.26 12.29 12.15; C19 10.40 12.55 11.04; C20 10.56 13.99 11.46; N21 11.32 11.93 10.29; C22 12.50 12.62 9.86; H23 8.56 12.60 13.16; H24 7.75 13.14 11.68; H25 7.53 11.49 12.26; H26 10.68 14.62 10.58; H27 11.46 14.10 12.05; H28 9.71 14.34 12.03; H29 13.13 11.92 9.31; H30 12.29 13.47 9.20; H31 13.11 13.00 10.70; N32 11.03 8.91 11.91; C33 11.03 8.64 13.33; C34 11.86 8.26 11.09; C35 12.81 7.21 11.60; N36 11.75 8.61 9.82; C37 12.55 8.01 8.78; H38 10.30 9.29 13.81; H39 12.00 8.83 13.80; H40 10.75 7.60 13.57; H41 12.25 6.40 12.08; H42 13.42 6.79 10.81; H43 13.46 7.63 12.37; H44 12.39 6.92 8.71; H45 13.62 8.18 8.91; H46 12.26 8.44 7.83"}, {"state": "ScF₃", "formula": "ScF₃", "bonded_neighbours_Å": {"Sc1": "F3 1.84, F4 1.84, F2 1.84"}, "bader_charges_e": {"Sc1": 2.16, "F4": -0.72}}]}, "notes_on_the_results": {"doubts": ["In the surface without its Sc atom and 3 F, 3 atoms that lay over 6 Å from the site have moved by over 0.9 Å, so its energy includes a wider rearrangement, and may depend on the cell.", "Against the bulk crystal the vacancy costs 0.81 eV in r²SCAN+rVV10 but 1.38 in HSE06-D3(BJ), so its form may be peculiar to the former."]}, "run_times": ["r²SCAN+rVV10 relaxation in our DFT code, with the learned potential PET-MAD choosing the steps, 20 runs (116 to 162 atoms): 50 to 288 s each on 16 vCPUs (AMD EPYC, Intel Xeon).", "r²SCAN+rVV10 single point in our DFT code, with a search for lower electronic states, 20 runs (116 to 162 atoms): 88 to 522 s each on 16 vCPUs (AMD EPYC, AMD EPYC 9755, Intel Xeon, Intel Xeon 6975P-C).", "search for low forms with the learned potential PET-MAD and D3(BJ), 9 runs (116 to 162 atoms): 1,664 to 8,216 s each on 16 vCPUs (AMD EPYC, Intel Xeon).", "search for low forms with the learned potential PET-MAD and D3(BJ) (120 atoms): 2,358 s on 32 vCPUs (AMD EPYC).", "rev-vdW-DF2 single point in our DFT code, with a search for lower electronic states, 5 runs (116 to 162 atoms): 53 to 82 s each on 16 vCPUs (AMD EPYC).", "RPBE single point in our DFT code, with a search for lower electronic states, 5 runs (116 to 162 atoms): 38 to 118 s each on 16 vCPUs (AMD EPYC, AMD EPYC 9755, Intel Xeon).", "HSE06-D3(BJ) single point in our DFT code, with a search for lower electronic states, 3 runs (120 to 162 atoms): 22 to 24 s each on one H100.", "ωB97M-V single point in our DFT code, with a search for lower electronic states, 2 runs (116 to 120 atoms): 48 to 54 s each on one H200.", "ωB97M-V single point in our DFT code, with a search for lower electronic states, 2 runs (148 to 162 atoms): 60 to 61 s each on one H100.", "search for a molecule's low forms with the learned potential OrbMol-v2, 4 runs (2 to 46 atoms): 13 to 332 s each on 8 vCPUs (AMD EPYC).", "r²SCAN+rVV10 relaxation of a molecule in our DFT code, with the learned potential OrbMol-v2 choosing the steps, 5 runs (2 to 46 atoms): 12 to 109 s each on 16 vCPUs (AMD EPYC, Intel Xeon).", "r²SCAN+rVV10 single point of a molecule in our DFT code, with a search for lower electronic states, 4 runs (2 to 16 atoms): 32 to 47 s each on 8 vCPUs (AMD EPYC).", "rev-vdW-DF2 single point of a molecule in our DFT code, with a search for lower electronic states, 3 runs (2 to 16 atoms): 18 to 47 s each on 8 vCPUs (AMD EPYC).", "RPBE single point of a molecule in our DFT code, with a search for lower electronic states, 3 runs (2 to 16 atoms): 9 to 29 s each on 8 vCPUs (AMD EPYC).", "HSE06-D3(BJ) single point of a molecule in our DFT code, with a search for lower electronic states, 2 runs (16 to 46 atoms): 27 to 351 s each on 16 vCPUs (AMD EPYC, Intel Xeon).", "ωB97M-V single point of a molecule in our DFT code, with a search for lower electronic states (16 atoms): 129 s on 16 vCPUs (AMD EPYC).", "HSE06-D3(BJ) single point of a molecule in our DFT code, with a search for lower electronic states, 2 runs (2 to 4 atoms): 19 to 24 s each on 8 vCPUs (AMD EPYC).", "ωB97M-V single point of a molecule in our DFT code, with a search for lower electronic states, 2 runs (2 to 4 atoms): 60 to 66 s each on 8 vCPUs (AMD EPYC).", "HSE06-D3(BJ) single point in our DFT code, with a search for lower electronic states (116 atoms): 19 s on one H200.", "r²SCAN+rVV10 single point of a molecule in our DFT code, with a search for lower electronic states (46 atoms): 228 s on 16 vCPUs (Intel Xeon).", "rev-vdW-DF2 single point of a molecule in our DFT code, with a search for lower electronic states (46 atoms): 48 s on 16 vCPUs (AMD EPYC).", "RPBE single point of a molecule in our DFT code, with a search for lower electronic states (46 atoms): 51 s on 16 vCPUs (AMD EPYC).", "a run of our DFT code that needed more memory (46 atoms): 453 s on 16 vCPUs (Intel Xeon).", "ωB97M-V single point of a molecule in our DFT code, with a search for lower electronic states (46 atoms): 2,449 s on 32 vCPUs (Intel Xeon).", "HSE06-D3(BJ) single point in our DFT code, with a search for lower electronic states (116 atoms): 559 s on 16 vCPUs (Intel Xeon).", "ωB97M-V single point in our DFT code, with a search for lower electronic states (116 atoms): 2,511 s on 16 vCPUs (Intel Xeon).", "r²SCAN+rVV10 single point of the bulk crystal in our DFT code, with a search for lower electronic states (4 atoms): 5 s on 16 vCPUs (AMD EPYC).", "rev-vdW-DF2 single point of the bulk crystal in our DFT code, with a search for lower electronic states (4 atoms): 4 s on 16 vCPUs (AMD EPYC).", "RPBE single point of the bulk crystal in our DFT code, with a search for lower electronic states (4 atoms): 5 s on 16 vCPUs (AMD EPYC).", "HSE06-D3(BJ) single point of the bulk crystal in our DFT code, with a search for lower electronic states (4 atoms): 13 s on one H200.", "ωB97M-V single point of the bulk crystal in our DFT code, with a search for lower electronic states (4 atoms): 16 s on one H200."]}